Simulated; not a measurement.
{"formula": "Hf4TaC5", "space_group": "R-3m", "property": "orbital make-up of the electronic states", "method": {"name": "r²SCAN, with Löwdin's projections of the states", "program": "our DFT code", "known_error": "In our tests on 61 crystals, our DFT code and VASP agreed within 0.05 eV on a centre and 1 point on a share nine times in ten, but another choice of orbitals often changes a share by 10 to 60% of itself, and typically moves a centre by 0.1 eV, or by 0.3 for an early metal's d and 0.7 for a metal's p."}, "notes": ["Our DFT code projects the states on free atoms' orbitals, made orthogonal by Löwdin's method, and our own script averages over energy, so counts and shares are approximate.", "A shell's centre is the mean energy of the middle 80% of its filled states, over all its element's atoms, and its marks are the means around their 10% and 90% points. Its count includes its share of the bonds, so a formally empty shell has one too.", "Energies are from the Fermi level, and states are counted down to −17 eV. A shell may have gaps between its marks, so its centre is a mean and needn't be a level. Weight in a distant band can pull a mark far out, and the centre too.", "Densities of states are of both spins, and are converged to about 5%, except beside narrow peaks and in dips. Those at the Fermi level are averaged over about 0.1 eV, so beside a steep edge they take in its tail.", "The rest of the states lies in shells that aren't named, such as most elements' outer s, or in no orbital, as between the atoms. Most metals' empty p shells aren't projected on, so their neighbours' counts and shares take in part of that weight.", "These states are calculated without spin–orbit coupling, which would split Hf 5d and Ta 5d.", "The remaining notes are on the crystal's structure and ground state.", "Another structure of this formula, one from Alexandria in space group I4/m, lies 9 meV per atom below the crystal."], "structure": {"cell": {"a": 3.252, "c": 39.891}, "sites": [["Hf", "6c", 0, 0, 0.2002], ["Hf", "6c", 0, 0, 0.3993], ["Ta", "3a", 0, 0, 0], ["C", "3b", 0, 0, 0.5], ["C", "6c", 0, 0, 0.099], ["C", "6c", 0, 0, 0.302]], "relaxed_in": "r²SCAN", "starting_structure": "a calculated one, made by putting other elements into a structure from the Materials Project or the Crystallography Open Database and relaxing it with the learned potential PET-OMat"}, "values": {"filled_shells": {"Hf 5d": {"electrons_per_atom": 2.8, "centre_eV": null, "lower_mark_eV": null, "upper_mark_eV": -1.8}, "Ta 5d": {"electrons_per_atom": 3.6, "centre_eV": null, "lower_mark_eV": null, "upper_mark_eV": -1.8}, "C 2p": {"electrons_per_atom": 3.4, "centre_eV": -3.46, "lower_mark_eV": -5.6, "upper_mark_eV": -1.5}}, "states_at_the_fermi_level_per_eV_per_atom": 0.18, "mean_states_per_eV_per_atom_in_ranges_from_the_fermi_level": {"−1.5 to 0 eV": 0.17, "−0.3 to 0 eV": 0.17, "0 to 0.3 eV": 0.22, "0 to 1.5 eV": 0.22}, "shares_at_the_fermi_level_percent": {"C 2p": 40, "Hf 5d": 30, "Ta 5d": 25, "the rest": 4}, "states_at_the_fermi_level_per_eV_per_atom_of_its_element": {"Hf 5d": 0.14, "Ta 5d": 0.46, "C 2p": 0.15}}, "ground_state": {"method": "r²SCAN", "program": "our DFT code", "energy_above_hull_meV_per_atom": 12, "magnetic_order": "none"}, "notes_on_the_results": {"notes": ["Part of Hf 5d lies far down, among the s bands, which pull its lower mark down to −10.8 eV, and can pull its centre too, which comes out at −4.18 eV, so neither is given as a value.", "Part of Ta 5d lies far down, among the s bands, which pull its lower mark down to −10.6 eV, and can pull its centre too, which comes out at −4.72 eV, so neither is given as a value.", "Within 1.5 eV of the Fermi level the density of states, per eV and atom and averaged over about 0.1 eV, is highest (0.27) at +1.45 eV. Within 1.5 eV of the Fermi level it is lowest (0.13) at −0.80 eV."]}, "run_times": {"this_property": ["Our DFT code, r²SCAN single point with density of states (10 atoms, 13×13×13 k-mesh, 23×23×23 k-mesh for the density of states): 47 s on 16 vCPUs (AMD EPYC)."]}}